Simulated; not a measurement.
{"formula": "Sc4Pd5Al", "space_group": "P4/mmm", "property": "plasma frequency and Fermi velocity", "method": {"name": "r²SCAN", "program": "The DFT code and BoltzTraP2 26.3.1", "known_error": "In our tests on 28 metals, its plasma frequencies missed the measured ones by 13% in the median and were mostly too high, most of all in the magnets Fe and FeSn, at 1.7 and 2.6 times the measured."}, "notes": ["BoltzTraP2 interpolated the bands from 795 irreducible k-points. The sums over the Fermi surface are at 300 K, without spin–orbit coupling. The plasma frequency is Drude's, unscreened. All electrons are taken to have one mean free path λ, which isn't calculated. Correlations that make electrons heavier are left out."], "structure": {"cell": {"a": 3.248, "c": 16.252}, "sites": [["Sc", "2g", 0, 0, 0.1033], ["Sc", "2g", 0, 0, 0.3091], ["Pd", "1c", 0.5, 0.5, 0], ["Pd", "2h", 0.5, 0.5, 0.2086], ["Pd", "2h", 0.5, 0.5, 0.4129], ["Al", "1b", 0, 0, 0.5]], "relaxed_in": "r²SCAN", "starting_structure": "a calculated one from the Alexandria database"}, "values": {"plasma_frequency_eV": 5.3, "rms_fermi_velocity_1e5_m_per_s": 5.85, "resistivity_times_mean_free_path_1e-16_ohm_m2": 10.9, "lowest_plasma_frequency_eV": 3.71, "highest_plasma_frequency_eV": 5.94, "resistivity_times_mean_free_path_along_best_axis_1e-16_ohm_m2": 9.15, "resistivity_times_mean_free_path_along_worst_axis_1e-16_ohm_m2": 17.5}, "ground_state": {"method": "r²SCAN", "program": "dft", "energy_above_hull_meV_per_atom": 37, "magnetic_order": "none"}, "notes_on_the_results": {"notes": ["The plasma frequency is 5.94 eV in the ab plane and 3.71 along c, with a root mean square of 5.30. On their own k-mesh, these sums have 0.54 states per eV and atom at the Fermi level.", "The resistivity times λ is 9.15 × 10⁻¹⁶ Ω m² in the ab plane and 17.5 along c, with a harmonic mean of 10.9."]}, "run_times": {"this_property": ["r²SCAN single point with band energies (10 atoms, 288 k-points, bands at 56 k-points): 20 s on 4 vCPUs (AMD EPYC).", "r²SCAN single point with band energies, 6 runs (10 atoms, 288 k-points): from 10 s (bands at 128 k-points) to 20 s (bands at 320 k-points) on 16 vCPUs (AMD EPYC), summing to 98 s.", "BoltzTraP2, band interpolation and Boltzmann transport, 4 runs (10 atoms, 7 bands): from 10 s (56 irreducible k-points) to 15 s (795 irreducible k-points) on 4 vCPUs (AMD EPYC), summing to 47 s.", "Together these used 31 vCPU-minutes."]}}